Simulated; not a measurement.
{"title": "The residual resistivity of amorphous Ru45Mo30N25", "composition, at.%": {"Ru": 45.0, "Mo": 30.0, "N": 25.0}, "series": ["The residual resistivity of amorphous Ru–Mo–N with Ru:Mo about 3:2", "The residual resistivity of amorphous Ru–Mo–N with about 25 at.% N"], "method": "The Kubo–Greenwood formula, summed by our own script on the levels and velocities of plane-wave PAW DFT in VASP 6.6.1, in r²SCAN, PBEsol and LDA, all on structures that PBEsol relaxed at 520 eV on 2×2×2 k-points. Each method has one self-consistent run on each cell, on 8 other inequivalent k-points, at 400 eV, with a Gaussian smearing of 0.1 eV and the PBE PAW datasets N, Mo and Ru. The runs have no spin, and no moments were tried. A periodic cell conducts perfectly by itself, so each one's conductivity, as a mean over directions, was summed with an added scattering rate η of 0.1 to 0.5 eV (a Lorentzian's half width), and fitted to 1/(ρ + aη) + cη. The result is the cells' mean ρ, and the extrapolation is our own. The atoms are at rest, so it leaves out phonons, as well as grain boundaries, surfaces, spin–orbit coupling and localisation beyond the cell.", "structures found by": "Three glasses of 140 atoms in a cube were quenched on the learned potential PET-MAD-XS, which has no spin, with every mass set to 40 u. Each random packing was held at 4200 K for 4 ps, cooled to 1260 K at a fixed volume, in 20 ps, and then further at zero pressure. The learned potential PET-MAD relaxed its atoms, and PBEsol then relaxed those and its volume. That is a far faster quench than any real one, and a deposited film may be less dense, differently ordered, partly crystalline or of several phases.", "our tests": "We haven't tested the size of the glass's cell, or the speed of its quench.", "lab check": "This method missed its lab check on glasses. r²SCAN (or PBEsol, for one with moments) was off by a factor of 1.5 on average, where our limit for passing is 1.35, against the measured resistivities of 14 amorphous alloys of transition metals with Si, Al or N. It was too low for 12 of them, and sevenfold too low for the richest in Si. It also put two of Ti with Si in the wrong order, among three pairs that differ only in composition. All were of two elements, only one had N, and none had Cu, Ru, Rh, Ir, B, C, O or two transition metals.", "results": {"r²SCAN": {"the residual resistivity, in µΩ·cm": 148, "the same from each cell alone, µΩ·cm": [155, 148, 142], "the same from η of 0.2 to 0.6 eV, µΩ·cm": 146, "states at the Fermi level, per eV and atom": 0.65}, "PBEsol": {"the residual resistivity, in µΩ·cm": 141, "the same from each cell alone, µΩ·cm": [148, 141, 136], "the same from η of 0.2 to 0.6 eV, µΩ·cm": 140, "states at the Fermi level, per eV and atom": 0.69}, "LDA": {"the residual resistivity, in µΩ·cm": 140, "the same from each cell alone, µΩ·cm": [147, 140, 135], "the same from η of 0.2 to 0.6 eV, µΩ·cm": 139, "states at the Fermi level, per eV and atom": 0.69}}, "the methods' range, as % of their mean": 6, "each element's rough share of the states at the Fermi level within the atoms' spheres, in r²SCAN, %": {"Ru": 63, "Mo": 33, "N": 4}, "the relaxed cells, in PBEsol": {"density, g/cm³": 10.2, "shortest and typical distance from an atom of the first element to the nearest of the second, Å": {"N–N": [2.47, 2.74], "N–Mo": [1.92, 2.02], "N–Ru": [1.91, 2.01], "Mo–Mo": [2.58, 2.76], "Mo–Ru": [2.38, 2.59], "Ru–Ru": [2.37, 2.56]}}, "the first cell": {"vectors, Å": [[12.056, 0.0, 0.0], [0.0, 12.056, 0.0], [0.0, 0.0, 12.056]], "atoms, Å": [["N", 5.83, 1.28, 10.04], ["N", 6.01, 9.7, 10.9], ["N", 10.37, 5.16, 11.39], ["N", 1.62, 3.74, 11.13], ["N", 11.21, 9.86, 0.57], ["N", 8.18, 4.24, 10.39], ["N", 10.1, 2.91, 1.17], ["N", 6.97, 3.71, 0.76], ["N", 6.87, 6.81, 8.18], ["N", 8.02, 10.42, 9.36], ["N", 1.24, 3.88, 7.82], ["N", 4.28, 4.13, 2.15], ["N", 7.28, 3.33, 4.77], ["N", 7.77, 11.76, 3.95], ["N", 4.05, 3.84, 7.99], ["N", 5.39, 6.1, 11.25], ["N", 1.03, 10.28, 2.74], ["N", 7.17, 2.53, 7.24], ["N", 2.59, 9.93, 0.23], ["N", 5.14, 8.71, 8.55], ["N", 10.24, 7.03, 8.32], ["N", 1.96, 7.4, 3.55], ["N", 7.36, 1.69, 2.22], ["N", 3.59, 4.01, 5.57], ["N", 8.2, 8.32, 11.27], ["N", 5.89, 5.48, 5.98], ["N", 0.81, 7.55, 11.7], ["N", 6.58, 5.44, 2.84], ["N", 4.95, 1.74, 4.92], ["N", 1.19, 6.33, 9.04], ["N", 11.41, 2.44, 10.57], ["N", 3.2, 9.79, 6.55], ["N", 4.44, 6.93, 3.85], ["N", 1.05, 0.16, 10.03], ["N", 2.44, 1.39, 7.96], ["Mo", 4.06, 5.94, 5.45], ["Mo", 2.98, 5.72, 2.7], ["Mo", 8.05, 0.74, 7.23], ["Mo", 5.5, 2.41, 1.6], ["Mo", 11.79, 3.81, 0.13], ["Mo", 1.94, 11.48, 1.46], ["Mo", 10.59, 11.53, 7.55], ["Mo", 3.71, 10.13, 8.75], ["Mo", 11.66, 9.0, 10.85], ["Mo", 4.57, 9.36, 0.17], ["Mo", 3.81, 3.09, 3.81], ["Mo", 7.0, 8.6, 9.54], ["Mo", 10.41, 4.23, 2.82], ["Mo", 2.57, 3.06, 9.26], ["Mo", 0.41, 8.79, 3.92], ["Mo", 4.16, 1.82, 11.27], ["Mo", 7.39, 4.36, 6.46], ["Mo", 7.85, 0.4, 10.0], ["Mo", 4.61, 10.83, 5.51], ["Mo", 6.85, 2.75, 11.03], ["Mo", 9.43, 1.33, 2.35], ["Mo", 0.77, 10.47, 9.02], ["Mo", 3.6, 2.33, 6.59], ["Mo", 6.81, 1.52, 4.12], ["Mo", 11.79, 6.18, 10.55], ["Mo", 3.84, 7.87, 7.14], ["Mo", 1.32, 1.71, 11.26], ["Mo", 6.57, 6.62, 4.45], ["Mo", 4.35, 7.24, 9.83], ["Mo", 11.43, 11.43, 3.22], ["Mo", 8.63, 6.89, 7.18], ["Mo", 5.6, 5.15, 1.07], ["Mo", 11.61, 3.48, 8.8], ["Mo", 2.35, 8.58, 10.81], ["Mo", 2.49, 8.58, 1.89], ["Mo", 9.51, 8.57, 0.66], ["Mo", 6.95, 5.74, 9.88], ["Mo", 8.91, 4.22, 0.31], ["Mo", 3.22, 8.57, 4.72], ["Mo", 2.53, 5.46, 7.82], ["Mo", 5.66, 2.75, 8.55], ["Mo", 7.39, 10.15, 0.21], ["Ru", 2.85, 1.73, 1.57], ["Ru", 9.98, 10.65, 9.83], ["Ru", 9.14, 10.41, 3.3], ["Ru", 5.12, 7.71, 2.24], ["Ru", 10.06, 1.44, 11.84], ["Ru", 1.08, 3.68, 2.53], ["Ru", 10.66, 6.11, 1.09], ["Ru", 2.7, 11.44, 10.9], ["Ru", 3.02, 4.12, 0.54], ["Ru", 6.5, 8.43, 6.85], ["Ru", 9.62, 5.29, 9.32], ["Ru", 9.81, 11.26, 0.82], ["Ru", 7.56, 3.66, 2.78], ["Ru", 11.79, 6.0, 7.64], ["Ru", 5.92, 9.06, 4.36], ["Ru", 4.7, 4.39, 10.41], ["Ru", 9.98, 7.78, 3.1], ["Ru", 4.7, 11.98, 1.0], ["Ru", 0.83, 2.67, 6.2], ["Ru", 8.7, 9.63, 7.6], ["Ru", 0.48, 1.01, 8.22], ["Ru", 2.3, 5.53, 10.52], ["Ru", 9.87, 4.47, 6.95], ["Ru", 1.68, 8.07, 8.33], ["Ru", 11.47, 2.01, 4.04], ["Ru", 4.22, 10.19, 2.8], ["Ru", 11.14, 8.81, 7.78], ["Ru", 12.02, 11.55, 11.6], ["Ru", 9.14, 5.81, 4.69], ["Ru", 1.87, 1.59, 4.12], ["Ru", 6.47, 10.91, 8.14], ["Ru", 2.51, 11.72, 6.9], ["Ru", 11.48, 4.48, 5.09], ["Ru", 10.93, 7.38, 5.52], ["Ru", 10.16, 1.31, 9.32], ["Ru", 6.57, 10.97, 2.5], ["Ru", 9.47, 0.34, 5.07], ["Ru", 1.04, 9.71, 6.35], ["Ru", 5.59, 0.72, 6.52], ["Ru", 2.15, 11.12, 4.24], ["Ru", 10.6, 9.99, 5.5], ["Ru", 6.64, 7.45, 0.05], ["Ru", 1.18, 5.97, 0.83], ["Ru", 0.2, 1.34, 1.62], ["Ru", 1.37, 6.92, 5.77], ["Ru", 0.16, 0.15, 5.66], ["Ru", 11.97, 8.2, 1.42], ["Ru", 5.35, 11.48, 10.54], ["Ru", 4.28, 0.55, 3.45], ["Ru", 5.23, 5.53, 7.95], ["Ru", 4.11, 0.65, 8.76], ["Ru", 8.44, 8.43, 5.05], ["Ru", 7.53, 8.58, 2.34], ["Ru", 3.62, 6.8, 0.29], ["Ru", 9.67, 7.94, 9.95], ["Ru", 10.54, 2.01, 6.81], ["Ru", 8.37, 3.02, 8.74], ["Ru", 7.4, 10.76, 5.61], ["Ru", 7.52, 0.58, 0.56], ["Ru", 0.23, 6.24, 3.31], ["Ru", 9.23, 3.11, 4.8], ["Ru", 1.86, 4.63, 4.87], ["Ru", 8.28, 6.12, 2.15]]}, "run_times": ["melting and quenching, on the learned potential PET-MAD-XS, 3 runs (140 atoms): 1,557 to 1,595 s each on 4 vCPUs (AMD EPYC).", "relaxations with the learned potential PET-MAD, and not DFT, 3 runs (140 atoms): 37 to 61 s each on 4 vCPUs (AMD EPYC).", "PBEsol relaxation, in VASP, 6 runs (140 atoms): 229 to 3,440 s each on 32 vCPUs (AMD EPYC).", "r²SCAN single point with optical matrix elements, in VASP, 3 runs (140 atoms): 890 to 1,583 s each on 32 vCPUs (AMD EPYC).", "PBEsol single point with optical matrix elements, in VASP, 3 runs (140 atoms): 747 to 1,026 s each on 32 vCPUs (AMD EPYC, Intel Xeon).", "LDA single point with optical matrix elements, in VASP, 3 runs (140 atoms): 753 to 1,029 s each on 32 vCPUs (AMD EPYC, Intel Xeon)."]}